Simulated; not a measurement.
{"formula": "K2Sc2SnSe6", "space_group": "C2/m", "property": "spin–orbit splittings at the band edges", "method": {"name": "r²SCAN with spin–orbit coupling", "program": "dft", "known_error": "In our tests on 11 semiconductors with no atom heavier than tellurium, r²SCAN's split-off energies were typically 5% under the measured ones (in Carrier and Wei, arXiv:cond-mat/0403409), while its gaps are usually too narrow, and its spin splittings have had only one test against measurement (Sakano et al., arXiv:1205.3005)."}, "notes": ["The bands, and so the gap, were made self-consistent with spin–orbit coupling, with no atom moved.", "The crystal has an inversion, which with time reversal keeps every level twofold, so no band's spins are split.", "Coordinates of k are in the reciprocal axes of the conventional cell.", "The remaining notes are on the crystal's structure and ground state.", "With spin–orbit coupling a gap in r²SCAN+rVV10 is usually too narrow, so it needn't be nearer the real one than the gap without."], "caution": "Some of these results are doubtful; see the notes after them.", "values": {"r²SCAN_gap_without_the_coupling_eV": 0.96, "r²SCAN_gap_with_the_coupling_eV": 0.84, "valence_top_at": "Γ", "conduction_bottom_at": "near k = (0.33, 1, −0.17)", "valence_spin_splitting_meV": 0, "valence_spin_splitting_coefficient_α_eV_Å": 0, "conduction_spin_splitting_meV": 0, "conduction_spin_splitting_coefficient_α_eV_Å": 0}, "structure": {"cell": {"a": 6.756, "b": 11.768, "c": 8.071, "beta": 106.41}, "sites": [["K", "4g", 0, 0.1671, 0], ["Sc", "4h", 0, 0.3315, 0.5], ["Sn", "2c", 0, 0, 0.5], ["Se", "4i", 0.2656, 0, 0.3058], ["Se", "8j", 0.2339, 0.1652, 0.6966]], "relaxed_in": "r²SCAN+rVV10", "starting_structure": "a calculated one from the Alexandria database"}, "ground_state": {"method": "r²SCAN+rVV10", "program": "dft", "energy_above_hull_meV_per_atom": 18, "magnetic_order": "none"}, "notes_on_the_results": {"notes": ["Without the coupling, the valence edge at Γ has three levels within 565 meV. With it, the second pair of levels there lies 215 meV lower than the first, and the third 766 meV lower. The closest fit to one threefold level has a split-off energy of 406 meV. That doesn't count as a value, since levels so far apart may be unrelated, and fit by chance.", "Without the coupling, the conduction edge isn't a threefold level that lies clear of the other bands, so it gets no split-off energy.", "The remaining notes are on the crystal's structure and ground state.", "At its size, the gap in r²SCAN+rVV10 is typically 20 to 40% too narrow, by our tests, and can be under half the real one."]}, "run_times": {"this_property": ["r²SCAN single point (11 atoms, 30 k-points): 10 s on 4 vCPUs (Intel Xeon).", "r²SCAN single point (11 atoms, 180 k-points): 5 s on 16 vCPUs (AMD EPYC).", "r²SCAN single point with band energies, 2 runs (11 atoms, 80 k-points): 14 s (bands at 115 k-points) and 28 s (bands at 43 k-points) on 16 vCPUs (Intel Xeon).", "r²SCAN+SOC single point with band energies (11 atoms, 48 k-points, with a search for the band edges over many further k-points): 18 s on 16 vCPUs (Intel Xeon).", "Together these used 18 vCPU-minutes."]}}